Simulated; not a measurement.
{"formula": "HfAu4Zn3", "space_group": "P4/mmm", "property": "Bader charges", "method": {"name": "r²SCAN, with Bader's analysis of the density", "program": "our DFT code", "known_error": "In our tests on over 100 crystals, our DFT code's and VASP's mean charges of an element differed by 0.01 e in the median, and by about 0.3 e at most, in perchlorates, where our DFT code's match a calculation with all the electrons."}, "notes": ["Sites are numbered by element in the order of the structure's list, and are given only where an element's atoms differ by 0.05 e or more.", "A Bader charge is not an oxidation state: in a salt it's usually smaller, and in an alloy it also counts how the atoms share the space.", "Our own script averages the atoms' charges, and gives any maximum of the density on a bond between two like atoms of a non-metal or metalloid to those atoms.", "Electrons between the atoms, as in an electride, count as an atom's unless the density has a maximum there.", "The values leave out spin–orbit coupling."], "structure": {"cell": {"a": 4.482, "c": 6.648}, "sites": [["Hf", "1a", 0, 0, 0], ["Au", "4i", 0, 0.5, 0.2601], ["Zn", "1b", 0, 0, 0.5], ["Zn", "1c", 0.5, 0.5, 0], ["Zn", "1d", 0.5, 0.5, 0.5]], "relaxed_in": "r²SCAN", "starting_structure": "a calculated one from the Alexandria database"}, "values": {"mean_charges_e": {"Hf": 1.89, "Au": -0.87, "Zn": 0.53}, "charges_of_unlike_sites_e": {"Zn1": 0.49, "Zn2": 0.47, "Zn3": 0.64}, "mean_basin_volumes_Å3": {"Hf": 12.8, "Au": 21.1, "Zn": 12.1}}, "ground_state": {"method": "r²SCAN", "program": "our DFT code", "energy_above_hull_meV_per_atom": 51, "magnetic_order": "none"}, "run_times": {"this_property": ["Our DFT code, r²SCAN single point with Bader charges (8 atoms, 640 k-points): 31 s on 4 vCPUs (AMD EPYC)."]}}